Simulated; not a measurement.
{"formula": "AlP", "space_group": "F-43m", "property": "a dopant's or impurity's charge states, levels and formation energy", "of": {"defect": "V on Al's site"}, "series": ["Guests on Al's site in AlP (F-43m)", "V on Al's site in different crystals"], "results": {"r²SCAN": {"method": {"name": "r²SCAN supercell at one k-point, searched from several starting structures in PBEsol, corrected for its size, and set against HSE06's band edges, with the energies of the states that are stable or nearly so from a larger supercell of 128 atoms", "program": "VASP 6.6.1 for the supercells and the alignment of the band edges, and our DFT code for the host's permittivities, gap in HSE06 and competing phases, with our own scripts for the search, the relaxations and the size correction", "known_error": "As it's run here, against 45 measured levels of 3d metals on a site (19 in Si or Ge), this method was 0.21 eV off on average, or 17% of the gap (101% at worst), and mostly too high, where guessing mid-gap is 24% off. Any that it didn't find in the gap (8) count as at its edge. That missed our pass mark, since it often mistook the change from one guest to another. As it's run here, 30 levels of 3d metals were 0.19 eV from measured ones on average, or 22% of their mean depth, and mostly too high. Any that it didn't find in the gap (1) count as at its edge. The tests of the method as it's run here weren't blind: the calculation, and our rules for which values count, were refined after results on those cases had been seen, though nothing was fitted to them. With earlier builds and no larger supercell, a blind test passed our mark on 28 levels of Ti to Cu, nearly all in tetrahedral semiconductors, whose depths were 0.18 eV from measured ones on average (21% of the mean depth), though both in gaps of over 3.5 eV were 0.8 eV too high. Formation energies were checked only for 8 interstitial 3d metals in Si, and were 0.43 eV (16%) from measured ones on average, and mostly too low.", "formation_energies": "They are VASP's, all lowered by 0.04 eV, which is our DFT code's difference from it on single points at a charge of 0, each with its own elements. That is because VASP's PAW files here are lighter."}, "values": {"host_band_gap_in_HSE06_eV": 2.28, "stable_charges": [1, 0, -1], "transition_levels": [{"charges": "+1/0", "above_valence_band_eV": 0.43, "below_conduction_band_eV": 1.85}, {"charges": "0/-1", "above_valence_band_eV": 2.21, "below_conduction_band_eV": 0.07}], "formation_energy_with_fermi_level_at_valence_band_top_eV": {"+2": 1.1, "+1": 1.08, "0": 1.51, "-1": 3.72, "-2": 6.83}, "formation_energy_with_fermi_level_in_mid_gap_eV": 1.51, "growth_for_these_energies": {"favours_the_defect": "most", "chemical_potentials_from_elements_at_0_K_eV": {"V": -1.72, "Al": -1.37}, "in_equilibrium_with": ["solid VP from the Materials Project"]}, "unpaired_electrons": {"+1": 1, "0": 2, "-1": 3}, "capture_of_a_carrier": {"charge_before": 1, "captures": "electron", "zero_phonon_line_eV": 1.85, "relaxation_energy_eV": 0.2, "mean_phonon_energy_meV": 47, "huang_rhys_factor": 4.4, "classical_barrier_to_nonradiative_capture_eV": 3.33, "emission_peak_if_radiative_eV": 1.65, "emission_width_at_300_K_eV": 0.27}}, "bader_charges": {"method": "Bader's partition of r²SCAN's density in our DFT code, on VASP's structures and spins, in units of e. They are usually much smaller than formal charges.", "by_the_cell's_charge": {"+1": {"guest": 1.38, "atom_that_it_replaces": 2.21, "nearest_neighbours": [{"element": "P", "count": 4, "mean_charge": -1.85, "in_the_perfect_crystal": -2.21}]}, "0": {"guest": 1.32, "atom_that_it_replaces": 2.21, "nearest_neighbours": [{"element": "P", "count": 4, "mean_charge": -1.98, "in_the_perfect_crystal": -2.21}]}, "−1": {"guest": 1.19, "atom_that_it_replaces": 2.21, "nearest_neighbours": [{"element": "P", "count": 4, "mean_charge": -2.1, "in_the_perfect_crystal": -2.21}]}}}, "second_code": {"method": "Our DFT code repeated the stable states in r²SCAN as single points on VASP's structures and spins, with its own PAW files and its own energies of the elements. It then searched each for a lower electronic state, with the spin free and the atoms held. The structures, the band edges, any change in a larger supercell and any hydrogen-like estimate are taken from the first calculation, so those aren't checked.", "levels_above_valence_band": {"(+1/0)": {"VASP_eV": 0.43, "dft_eV": 0.43, "difference_as_percent_of_the_gap": 0.1}, "(0/−1)": {"VASP_eV": 2.21, "dft_eV": 2.2, "difference_as_percent_of_the_gap": -0.2}}, "formation_energy_from_the_elements_in_mid_gap": {"VASP_eV": 1.2, "dft_eV": 1.16, "difference_as_percent": -3.4}, "search_by_charge": {"+1": "It found no state more than 0.05 eV lower.", "0": "It found no state more than 0.05 eV lower.", "−1": "It found no state more than 0.05 eV lower."}}}, "HSE06": {"method": {"name": "HSE06 supercell at one k-point, with the atoms relaxed from where r²SCAN left them after a search in PBEsol, and corrected for its size, with r²SCAN's changes of energy in a larger supercell of 128 atoms", "program": "Our DFT code, after the semilocal runs in VASP 6.6.1, with our own scripts for the search, the relaxations and the size correction", "known_error": "As it's run here, against 45 measured levels of 3d metals on a site (19 in Si or Ge), this method was 0.18 eV off on average, or 16% of the gap (101% at worst), where guessing mid-gap is 24% off. Any that it didn't find in the gap (7) count as at its edge. That missed our pass mark, since it often mistook the change from one guest to another. As it's run here, 30 levels of 3d metals were 0.18 eV from measured ones on average, or 21% of their mean depth. Any that it didn't find in the gap (5) count as at its edge. The tests of the method as it's run here weren't blind: the calculation, and our rules for which values count, were refined after results on those cases had been seen, though nothing was fitted to them."}, "values": {"host_band_gap_eV": 2.28, "stable_charges": [1, 0, -1], "transition_levels": [{"charges": "+1/0", "above_valence_band_eV": 0.09, "below_conduction_band_eV": 2.2}, {"charges": "0/-1", "above_valence_band_eV": 2.05, "below_conduction_band_eV": 0.23}], "capture_of_a_carrier": {"charge_before": -1, "captures": "hole", "zero_phonon_line_eV": 2.05, "relaxation_energy_eV": 0.22, "mean_phonon_energy_meV": 44, "huang_rhys_factor": 5.1, "classical_barrier_to_nonradiative_capture_eV": 3.78, "emission_peak_if_radiative_eV": 1.83, "emission_width_at_300_K_eV": 0.28}}}, "DD-RSH-CAM": {"method": {"name": "DD-RSH-CAM supercell at one k-point, with the atoms relaxed from where r²SCAN left them after a search in PBEsol, and corrected for its size, with r²SCAN's changes of energy in a larger supercell of 128 atoms", "program": "Our DFT code, after the semilocal runs in VASP 6.6.1, with our own scripts for the search, the relaxations and the size correction", "known_error": "As it's run here, against 42 measured levels of 3d metals on a site (19 in Si or Ge), this method was 0.23 eV off on average, or 19% of the gap (89% at worst), where guessing mid-gap is 24% off. Any that it didn't find in the gap (7) count as at its edge. That missed our pass mark, since it often mistook the change from one guest to another. It gave no value for 3 more. As it's run here, 27 levels of 3d metals were 0.44 eV from measured ones on average, or 51% of their mean depth. We count that as a miss. Any that it didn't find in the gap (7) count as at its edge. It gave no value for 3 more, which may be the harder ones. The tests of the method as it's run here weren't blind: the calculation, and our rules for which values count, were refined after results on those cases had been seen, though nothing was fitted to them."}, "values": {"host_band_gap_eV": 2.49, "stable_charges": [0, -1], "transition_levels": [{"charges": "0/-1", "above_valence_band_eV": 2.04, "below_conduction_band_eV": 0.45}], "capture_of_a_carrier": {"charge_before": -1, "captures": "hole", "zero_phonon_line_eV": 2.04, "relaxation_energy_eV": 0.26, "mean_phonon_energy_meV": 43, "huang_rhys_factor": 6.0, "classical_barrier_to_nonradiative_capture_eV": 3.09, "emission_peak_if_radiative_eV": 1.78, "emission_width_at_300_K_eV": 0.3}}}}, "agreement": "The functionals r²SCAN, HSE06 and DD-RSH-CAM agree that this defect can turn negative (an acceptor level), but not on whether it can also turn positive (a donor level): in r²SCAN and HSE06 it is stable at a charge of +1, 0 and −1; in DD-RSH-CAM at 0 and −1. A level counts here however deep it is, and needn't dope the crystal. Of the levels that can be compared, (0/−1) differs most: r²SCAN, HSE06 and DD-RSH-CAM put it 97%, 90% and 82% of the way up their gaps, and differ by 15% of the gap. These results aren't independent: the hybrids start from r²SCAN's structures and spins, or from each other's, and try no other charge, and r²SCAN takes HSE06's band edges.", "formation_energy_from_the_elements_in_mid_gap": {"about": "The guest comes from its element at 0 K, and any atom that it replaces returns to its own, so no compound limits their chemical potentials. The Fermi level is in the middle of HSE06's gap, and each method has its own lowest charge there. The elements have r²SCAN's structures and magnetic orders in each method, but for weak moments and moves worth under 0.05 eV, and any change that r²SCAN found in a larger supercell is added in each. Unless it's noted otherwise, the r²SCAN and rev-vdW-DF2 values are VASP's, shifted by our DFT code's difference from it on single points in r²SCAN. The HSE06 value comes from the same code and supercells as its levels, with no dispersion forces. The rev-vdW-DF2 value comes from single points in VASP on r²SCAN's structures and spins, at each charge within 0.5 eV of the lowest in r²SCAN. HSE06's and rev-vdW-DF2's formation energies haven't been checked against measurements. HSE06's value rests on elemental V, and a hybrid is poorly suited to a metal with partly filled d bands.", "r²SCAN": {"program": "VASP, shifted towards our DFT code", "charge": 0, "energy_eV": 1.16}, "HSE06": {"program": "our DFT code", "charge": 0, "energy_eV": 0.62, "by_charge_with_fermi_level_at_valence_band_top_eV": {"+1": 0.53, "0": 0.62, "−1": 2.67}}, "rev-vdW-DF2": {"program": "VASP, shifted towards our DFT code", "charge": 0, "energy_eV": 1.7}, "agreement": {"on_the_sign": "they agree", "spread_eV": 1.08, "spread_as_percent_of_the_mean_size": 93}}, "explaining_quantities": {"about": "These are for the first supercell, and the charges that came out stable, except those whose energy is only an estimate. Each functional relaxes from the last one's structure, and stops once it's predicted to gain under 8 meV more (16 in r²SCAN, after its first step), so distances may be a few hundredths of an Å off its own minimum, or still the last one's. One k-point can split bonds that should be equal, by as much as 6% for a soft centre in a narrow gap, and so a splitting of that size doesn't show a real distortion. A guest's move off its site may be false too. Orbitals are Kohn–Sham ones at the supercell's one k-point, which misses the band edges, and count from that functional's own valence-band top with no correction for the cell's charge, so they aren't transition levels. The nearest atoms needn't all be bonded.", "host_band_edges_on_r²SCAN's_structure_with_the_mean_potentials_aligned": {"r²SCAN": {"valence_band_top_eV": 0.0, "conduction_band_bottom_eV": 1.93}, "HSE06": {"valence_band_top_eV": -0.3, "conduction_band_bottom_eV": 1.98}}, "host_static_permittivity_in_r²SCAN_principal_values": [9.5, 9.5, 9.5], "r²SCAN": {"moments_and_shares": "within VASP's atomic spheres", "nearest_atoms_of_the_replaced_atom_Å": {"P": [2.37, 2.37, 2.37, 2.37]}, "by_charge": {"+1": {"nearest_atoms_Å": {"P": [2.35, 2.35, 2.36, 2.36]}, "guest_off_its_site_Å": 0.06, "largest_move_of_a_host_atom_Å": 0.06, "the_cell's_moment_μB": 1, "moment_on_the_guest_μB": 1.16, "highest_filled_orbital": {"eV": -0.06, "percent_on_the_guest": 74}, "lowest_empty_orbital": {"eV": 0.44, "percent_on_the_guest": 85}}, "0": {"nearest_atoms_Å": {"P": [2.39, 2.39, 2.4, 2.41]}, "guest_off_its_site_Å": 0.05, "largest_move_of_a_host_atom_Å": 0.05, "the_cell's_moment_μB": 2, "moment_on_the_guest_μB": 1.88, "highest_filled_orbital": {"eV": 0.26, "percent_on_the_guest": 83}, "lowest_empty_orbital": {"eV": 1.83, "percent_on_the_guest": 80}}, "-1": {"nearest_atoms_Å": {"P": [2.42, 2.42, 2.42, 2.42]}, "guest_off_its_site_Å": 0.08, "largest_move_of_a_host_atom_Å": 0.11, "the_cell's_moment_μB": 3, "moment_on_the_guest_μB": 2.31, "highest_filled_orbital": {"eV": 1.68, "percent_on_the_guest": 82}, "lowest_empty_orbital": {"eV": 2.39, "percent_on_the_guest": 74}}}}, "HSE06": {"moments_and_shares": "Hirshfeld's and Voronoi's, in our DFT code", "nearest_atoms_of_the_replaced_atom_Å": {"P": [2.37, 2.37, 2.37, 2.37]}, "by_charge": {"+1": {"nearest_atoms_Å": {"P": [2.34, 2.34, 2.35, 2.35]}, "guest_off_its_site_Å": 0.07, "largest_move_of_a_host_atom_Å": 0.08, "the_cell's_moment_μB": 1, "moment_on_the_guest_μB": 1.2, "highest_filled_orbital": {"eV": -0.22, "percent_on_the_guest": 2}, "lowest_empty_orbital": {"eV": 1.22, "percent_on_the_guest": 68}}, "0": {"nearest_atoms_Å": {"P": [2.38, 2.38, 2.4, 2.4]}, "guest_off_its_site_Å": 0.05, "largest_move_of_a_host_atom_Å": 0.04, "the_cell's_moment_μB": 2, "moment_on_the_guest_μB": 1.95, "highest_filled_orbital": {"eV": -0.17, "percent_on_the_guest": 2}, "lowest_empty_orbital": {"eV": 2.36, "percent_on_the_guest": 43}}, "-1": {"nearest_atoms_Å": {"P": [2.42, 2.42, 2.42, 2.43]}, "guest_off_its_site_Å": 0.08, "largest_move_of_a_host_atom_Å": 0.13, "the_cell's_moment_μB": 3, "moment_on_the_guest_μB": 2.52, "highest_filled_orbital": {"eV": 1.32, "percent_on_the_guest": 52}, "lowest_empty_orbital": {"eV": 2.89, "percent_on_the_guest": 13}}}}, "DD-RSH-CAM": {"moments_and_shares": "Hirshfeld's and Voronoi's, in our DFT code", "nearest_atoms_of_the_replaced_atom_Å": {"P": [2.37, 2.37, 2.37, 2.37]}, "by_charge": {"0": {"nearest_atoms_Å": {"P": [2.4, 2.4, 2.42, 2.42]}, "guest_off_its_site_Å": 0.05, "largest_move_of_a_host_atom_Å": 0.05, "the_cell's_moment_μB": 2, "moment_on_the_guest_μB": 2.0, "highest_filled_orbital": {"eV": -0.17, "percent_on_the_guest": 2}, "lowest_empty_orbital": {"eV": 2.69, "percent_on_the_guest": 37}}, "-1": {"nearest_atoms_Å": {"P": [2.46, 2.46, 2.46, 2.46]}, "guest_off_its_site_Å": 0.1, "largest_move_of_a_host_atom_Å": 0.17, "the_cell's_moment_μB": 3, "moment_on_the_guest_μB": 2.63, "highest_filled_orbital": {"eV": 0.85, "percent_on_the_guest": 44}, "lowest_empty_orbital": {"eV": 3.12, "percent_on_the_guest": 2}}}}}, "structure": {"host": {"relaxed_in": "r²SCAN", "relaxed_by": "our DFT code", "cell": {"a": 5.478}, "sites": [["Al", "4a", 0, 0, 0], ["P", "4c", 0.25, 0.25, 0.25]], "starting_structure": "a measured one from the Crystallography Open Database"}, "defect_in_r²SCAN": {"supercell_vectors_Å": [[-8.218, 0.0, 8.218], [0.0, 8.218, 8.218], [-8.218, 8.218, 0.0]], "the_16_nearest_atoms_from_the_guest_by_charge_Å": {"+1": [["P", 1.4, -1.31, -1.36], ["P", -1.42, -1.31, 1.35], ["P", 1.35, 1.41, 1.32], ["P", -1.36, 1.4, -1.33], ["Al", 0.01, -2.69, 2.74], ["Al", -0.03, -2.69, -2.76], ["Al", 2.77, -2.71, 0.03], ["Al", -2.78, -2.71, -0.04], ["Al", 2.75, 0.04, 2.75], ["Al", -2.75, 0.04, -2.76], ["Al", 2.75, 0.1, -2.77], ["Al", -2.77, 0.1, 2.76], ["Al", -0.03, 2.8, 2.74], ["Al", 0.02, 2.8, -2.75], ["Al", 2.73, 2.81, -0.04], ["Al", -2.74, 2.81, 0.03]], "0": [["P", 1.39, -1.34, -1.4], ["P", -1.4, -1.34, 1.39], ["P", 1.37, 1.43, 1.36], ["P", -1.37, 1.42, -1.37], ["Al", 0.0, -2.7, 2.75], ["Al", 2.75, -2.71, 0.0], ["Al", -0.01, -2.7, -2.76], ["Al", -2.76, -2.7, -0.02], ["Al", 2.74, 0.05, 2.74], ["Al", -2.74, 0.05, -2.75], ["Al", -2.76, 0.06, 2.74], ["Al", 2.74, 0.06, -2.76], ["Al", -0.01, 2.79, 2.73], ["Al", 2.73, 2.79, -0.01], ["Al", 0.0, 2.79, -2.74], ["Al", -2.74, 2.79, 0.0]], "-1": [["P", 1.44, 1.3, 1.44], ["P", -1.42, 1.34, -1.43], ["P", -1.34, -1.45, 1.4], ["P", 1.4, -1.44, -1.35], ["Al", -2.73, 2.66, 0.0], ["Al", 0.0, 2.66, -2.73], ["Al", 0.04, 2.65, 2.76], ["Al", 2.76, 2.65, 0.04], ["Al", -2.7, -0.09, 2.75], ["Al", -2.73, -0.07, -2.74], ["Al", 2.75, -0.09, -2.71], ["Al", -2.71, -2.79, 0.04], ["Al", 0.05, -2.79, -2.72], ["Al", 2.77, -0.07, 2.77], ["Al", 2.75, -2.79, 0.0], ["Al", 0.01, -2.79, 2.76]]}}}, "notes": {"on all the methods": ["Charges from +2 to −4 were calculated, in a supercell of 54 atoms whose images lie 11.6 Å apart. There, at one mean-value k-point, away from Γ, VASP relaxed 51 defect structures with PBEsol, and then, with r²SCAN, the best at each charge that the defect held. A relaxation stops, often at its first step in the second functional, once it is predicted to gain under 4 meV more in the first or 8 meV in the second (16 after its first step), and that gain is counted. One that runs out of steps may have up to 50 meV left. The size correction (after Kumagai and Oba) uses a static permittivity of 9.5. Of the structures in PBEsol, 16 began from random distortions, at charges of +2, +1, 0 and −1. Where PBEsol left other forms near the best there, the lowest few were relaxed in r²SCAN too. That stage found no clearly lower state that is counted.", "Only the nearest neighbours are listed, so longer bonds may be left out.", "Every value leaves out spin–orbit coupling, which in r²SCAN narrows the host's gap by 0.02 eV (1%).", "The host was relaxed with its symmetry kept. On a coarser k-mesh that both codes took, VASP's gap with the supercell's PAW files differs from our DFT code's in HSE06 by +0.004 eV (+0.2%), and in DD-RSH-CAM by +0.014 eV (+0.6%).", "DD-RSH-CAM's share of exact exchange comes from the electronic permittivity in r²SCAN, and wasn't made self-consistent. Fitted to the screening in the random-phase approximation on r²SCAN's bands, its inverse range is 1.23 Å⁻¹.", "The search can still miss a lower structure. In 91 settled defects of a random sample, twelve further random starting structures at each charge that they held lowered the least energy at some Fermi level by over 0.1 eV in 11, in r²SCAN's first supercell. The median of those falls was 0.4 eV (17% of the gap), and the largest 1.9 eV. Counting unstable charges too, 27 of 424 states fell by over 0.1 eV. This record's values include no such further random structures.", "To scale any error here, 0.1 eV is 4.4% of this crystal's gap in HSE06. The tests and other runs of ours that the methods' notes cite mostly used earlier builds of the programs."], "on r²SCAN": ["Aligned by the mean electrostatic potential, HSE06's valence-band top lies 0.30 eV below r²SCAN's, and its conduction-band bottom 0.05 eV above r²SCAN's, whose gap is 1.93 eV with the supercell's settings. Unless it is said below, a deep level stays put while those edges move, so its depth changes by that edge's shift.", "With r²SCAN, VASP also relaxed the states that are stable or nearly so in a larger supercell, of 128 atoms whose images lie 15.5 Å apart, and corrected them likewise. That changed their energies by −0.02 eV at +2, +0.01 eV at +1, +0.02 eV at 0 and +0.03 eV at −1. The results include those changes, while the structures and the relaxation that follows a capture are the first cell's. Any other charge takes the change of the nearest one that was repeated. Counting from the valence-band top, the first cell alone gave (+1/0) at 0.42 eV; (0/−1) at 2.20 eV.", "At a charge of +1, with one unpaired electron and 82% of the atoms' spin on one V, it has 4 P at 2.35 Å, where Al had 4 P at 2.37 Å. At a charge of 0, with two unpaired electrons and 89% of the atoms' spin on one V, it has 4 P at 2.40 Å, where Al had 4 P at 2.37 Å. At a charge of −1, with three unpaired electrons and 90% of the atoms' spin on one V, it has 4 P at 2.42 Å, where Al had 4 P at 2.37 Å.", "At a charge of +1 the defect can capture an electron from the conduction-band bottom, which frees 1.85 eV. The atoms then move, by 0.8 amu^½ Å in mass-weighted distance, and give 0.20 eV to phonons, so the emission peaks at 1.65 eV. Of that relaxation, 0.06 eV is the correction for the cell's size, mostly for the ions' polarisation beyond it. The motion and its forces are only those within the cell. By the forces that set off that motion, the phonons' mean energy is 47 meV, and so the Huang–Rhys factor is 4.4. That makes the band 0.23 eV wide at half its height in the cold, and 0.27 eV at 300 K. The two states' parabolas cross 3.3 eV up, which is the classical barrier to capture without light. Any error in HSE06's gap passes into these energies. Stiff modes rule the phonons' mean energy, so the Huang–Rhys factor is a lower bound. This isn't the light of a transition within V's own d or f shells, which wasn't calculated. In our tests of an earlier version of this method in GaN, emission peaks were 0.15 to 0.9 eV too low, or 4 to 26% of its gap.", "Where V has a partly filled d or f shell, its levels are less sure, since r²SCAN misplaces such a shell.", "With the Fermi level at the valence-band top, the formation energy is 10.32 eV at a charge of −3. By these runs that charge is never stable, and in a larger cell the defect may not keep it.", "No formation energy is given at a charge of −4, where the spin that lay lowest in PBEsol had some of its charge in a band, so that the one that was kept may be an excited state.", "The level (0/−1) lies so near the conduction-band bottom that the charge −1 may not be stable.", "The chemical potentials rest on energies at 0 K in r²SCAN, by our DFT code, of the elements, the host and any competing phases, each relaxed within its symmetry and searched for lower magnetic states in small cells. Those phases were picked from lists of known and predicted crystals by earlier calculations and learned potentials' estimates, so one may have been missed. Unmeasured cells that seem to be only the host with a little of the guest weren't counted.", "The formation energy depends only on the difference between the two chemical potentials, and other pairs may give the same."], "on HSE06": ["Our DFT code then relaxed the perfect cell and eight of the defect's structures in HSE06, on the same lattice. The perfect cell's atoms hardly moved. The valence-band top is the perfect cell's highest level, moved by HSE06's step from its k-point to the true top, and the gap of 2.3 eV is HSE06's by our DFT code.", "At each structure's end our DFT code searched for a lower electronic state, with the net spin free. The atoms were held in that search, so it can miss a state that is lower only once they have moved. For the states that count it found none more than 0.03 eV lower.", "With r²SCAN, VASP also relaxed the states that are stable or nearly so in a larger supercell, of 128 atoms whose images lie 15.5 Å apart, and corrected them likewise. That changed their energies by −0.02 eV at +2, +0.01 eV at +1, +0.02 eV at 0 and +0.03 eV at −1. HSE06 wasn't run in that cell, and its energies at those charges are given the same changes. Any other charge takes the change of the nearest one that was repeated.", "As the Fermi level rises through the gap, the defect's charge goes from +1 to 0, then −1. (+1/0) lies 0.09 eV above the valence-band top and 2.20 eV below the conduction-band bottom. (0/−1) lies 2.05 eV above the valence-band top and 0.23 eV below the conduction-band bottom.", "Counting from the valence-band top, the study from r²SCAN's energies, in the same gap, has (+1/0) at 0.43 eV; (0/−1) at 2.21 eV.", "At a charge of +1, with one unpaired electron and 84% of the atoms' spin on one V, it has 4 P at 2.34 Å, where Al had 4 P at 2.37 Å. At a charge of 0, with two unpaired electrons and 95% of the atoms' spin on one V, it has 4 P at 2.39 Å, where Al had 4 P at 2.37 Å. At a charge of −1, with three unpaired electrons and 84% of the atoms' spin on one V, it has 4 P at 2.42 Å, where Al had 4 P at 2.37 Å.", "In HSE06 some of the charge is in a band at a charge of −4, so that state is left out.", "The defect's own relaxation in HSE06 gained 0.01 eV at +2, 0.00 eV at +1, 0.00 eV at 0, 0.01 eV at −1, 0.01 eV at −2 and 0.01 eV at −3.", "At a charge of −1 the defect can capture a hole from the valence-band top, which frees 2.05 eV. The atoms then move, by 1.5 amu^½ Å in mass-weighted distance, and give 0.22 eV to phonons, so the emission peaks at 1.83 eV. Of that relaxation, 0.06 eV is the correction for the cell's size, mostly for the ions' polarisation beyond it. The motion and its forces are only those within the cell. By the forces that set off that motion, the phonons' mean energy is 44 meV, and so the Huang–Rhys factor is 5.1. That makes the band 0.23 eV wide at half its height in the cold, and 0.28 eV at 300 K. The two states' parabolas cross 3.8 eV up, which is the classical barrier to capture without light. Any error in HSE06's gap passes into these energies. Stiff modes rule the phonons' mean energy, so the Huang–Rhys factor is a lower bound. This isn't the light of a transition within V's own d or f shells, which wasn't calculated. This hybrid's light, as it's calculated here, wasn't checked against measurement.", "Where V has a partly filled d or f shell, its levels are less sure, since its starting structures and spins come from semilocal functionals, and a hybrid too can misplace such a shell.", "The level (+1/0) lies so near the valence-band top that the charge +1 may not be stable."], "on DD-RSH-CAM": ["Our DFT code then relaxed the perfect cell and eight of the defect's structures in DD-RSH-CAM, on the same lattice. The perfect cell's atoms hardly moved. The valence-band top is the perfect cell's highest level, moved by DD-RSH-CAM's step from its k-point to the true top, and the gap of 2.5 eV is DD-RSH-CAM's by our DFT code. DD-RSH-CAM's share of exact exchange falls from 100% at short range to 14% at long range, which is the inverse of the crystal's electronic permittivity, and is half way between at 0.4 Å.", "At each structure's end our DFT code searched for a lower electronic state, with the net spin free. The atoms were held in that search, so it can miss a state that is lower only once they have moved. At a charge of +2 it found a state 0.09 eV lower, with a net moment of 2.0 μB, which isn't counted, since a carrier is in a band or a wide orbital there, which gains too much by exchange with itself in so small a cell.", "With r²SCAN, VASP also relaxed the states that are stable or nearly so in a larger supercell, of 128 atoms whose images lie 15.5 Å apart, and corrected them likewise. That changed their energies by −0.02 eV at +2, +0.01 eV at +1, +0.02 eV at 0 and +0.03 eV at −1. DD-RSH-CAM wasn't run in that cell, and its energies at those charges are given the same changes. Any other charge takes the change of the nearest one that was repeated.", "As the Fermi level rises through the gap, the defect's charge goes from 0 to −1. (0/−1) lies 2.04 eV above the valence-band top and 0.45 eV below the conduction-band bottom. No positive state was found to be stable in the gap (though the crossing (+1/0) lies only 0.23 eV inside the valence band).", "Counting from the valence-band top, the study from r²SCAN's energies, in HSE06's gap of 2.3 eV, has (+1/0) at 0.43 eV; (0/−1) at 2.21 eV. That puts (+1/0) 1.85 eV and (0/−1) 0.07 eV below HSE06's conduction-band bottom.", "At a charge of 0, with two unpaired electrons and 95% of the atoms' spin on one V, it has 4 P at 2.41 Å, where Al had 4 P at 2.37 Å. At a charge of −1, with three unpaired electrons and 88% of the atoms' spin on one V, it has 4 P at 2.46 Å, where Al had 4 P at 2.37 Å.", "In DD-RSH-CAM some of the charge is in a band at a charge of −2, −3 and −4, so those are left out.", "The defect's own relaxation in DD-RSH-CAM gained 0.01 eV at +2, 0.01 eV at +1, 0.01 eV at 0 and 0.04 eV at −1.", "At a charge of −1 the defect can capture a hole from the valence-band top, which frees 2.04 eV. The atoms then move, by 1.6 amu^½ Å in mass-weighted distance, and give 0.26 eV to phonons, so the emission peaks at 1.78 eV. Of that relaxation, 0.06 eV is the correction for the cell's size, mostly for the ions' polarisation beyond it. The motion and its forces are only those within the cell. By the forces that set off that motion, the phonons' mean energy is 43 meV, and so the Huang–Rhys factor is 6.0. That makes the band 0.25 eV wide at half its height in the cold, and 0.30 eV at 300 K. The two states' parabolas cross 3.1 eV up, which is the classical barrier to capture without light. Any error in DD-RSH-CAM's gap passes into these energies. Stiff modes rule the phonons' mean energy, so the Huang–Rhys factor is a lower bound. This isn't the light of a transition within V's own d or f shells, which wasn't calculated. This hybrid's light, as it's calculated here, wasn't checked against measurement.", "Where V has a partly filled d or f shell, its levels are less sure, since its starting structures and spins come from semilocal functionals, and a hybrid too can misplace such a shell."]}, "run_times": ["HSE06 single point, with a search for lower states, in our DFT code, 2 runs (54 atoms): 120 to 160 s each on 8 vCPUs (AMD EPYC, Intel Xeon).", "HSE06 relaxation, with a search for lower states, in our DFT code, 9 runs (54 atoms): 40 to 955 s each on 8 vCPUs (AMD EPYC, Intel Xeon).", "HSE06 band edges of the host in our DFT code (2 atoms): 8 s on 16 vCPUs (AMD EPYC).", "DD-RSH-CAM single point, with a search for lower states, in our DFT code, 2 runs (54 atoms): 97 to 418 s each on 8 vCPUs (AMD EPYC, Intel Xeon).", "DD-RSH-CAM relaxation, with a search for lower states, in our DFT code, 9 runs (54 atoms): 124 to 2,926 s each on 8 vCPUs (AMD EPYC, Intel Xeon).", "DD-RSH-CAM band edges of the host in our DFT code (2 atoms): 9 s on 16 vCPUs (AMD EPYC).", "HSE06 single point of a reference in our DFT code, 2 runs (1 atoms): 7 to 14 s each on 8 vCPUs (AMD EPYC).", "r²SCAN single point, with a search for lower states, in our DFT code, 4 runs (54 atoms): 38 to 154 s each on 8 vCPUs (Intel Xeon).", "r²SCAN single point of a reference in our DFT code, 2 runs (1 atoms): 2 to 3 s each on 8 vCPUs (AMD EPYC)."]}